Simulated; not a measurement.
{"formula": "Ba2BiTeO6", "space_group": "Fm-3m", "property": "orbital make-up of the electronic states", "method": {"name": "r²SCAN, with Löwdin's projections of the states", "program": "our DFT code", "known_error": "In our tests on 61 crystals, our DFT code and VASP agreed within 0.05 eV on a centre and 1 point on a share nine times in ten, but another choice of orbitals often changes a share by 10 to 60% of itself, and typically moves a centre by 0.1 eV, or by 0.3 for an early metal's d and 0.7 for a metal's p."}, "notes": ["Our DFT code projects the states on free atoms' orbitals, made orthogonal by Löwdin's method, and our own script averages over energy, so counts and shares are approximate.", "A shell's centre is the mean energy of the middle 80% of its filled states, over all its element's atoms, and its marks are the means around their 10% and 90% points. Its count includes its share of the bonds, so a formally empty shell has one too.", "What a shell has below the lowest energy that is counted, as in the 2s bands of N, O and F, is left out, so its count can be short.", "Energies are from the Fermi level, and states are counted down to −12 eV, or −17 for Ba 5p, Bi 6s and Te 5s. A shell may have gaps between its marks, so its centre is a mean and needn't be a level. Weight in a distant band can pull a mark far out, and the centre too.", "Densities of states are of both spins, and are converged to about 5%, except beside narrow peaks and in dips. Those at the Fermi level are averaged over about 0.1 eV, so beside a steep edge they take in its tail.", "The rest of the states lies in shells that aren't named, such as most elements' outer s, or in no orbital, as between the atoms. Most metals' empty p shells aren't projected on, so their neighbours' counts and shares take in part of that weight.", "The empty d shell of Ba is projected on for the shares, and not for the counts.", "The d shell of Ba is wide enough to take in part of the neighbours' states, so its weight at the Fermi level can be too high.", "These states are calculated without spin–orbit coupling, which would split Ba 5p, Bi 6p and Te 5p."], "structure": {"cell": {"a": 8.678}, "sites": [["Ba", "8c", 0.25, 0.25, 0.25], ["Bi", "4a", 0, 0, 0], ["Te", "4b", 0.5, 0.5, 0.5], ["O", "24e", 0.2651, 0, 0]], "relaxed_in": "r²SCAN", "starting_structure": "a calculated one from the Alexandria database"}, "values": {"filled_shells": {"Ba 5p": {"electrons_per_atom": 5.9, "centre_eV": -13.93, "lower_mark_eV": -14.1, "upper_mark_eV": -13.8}, "Bi 6s": {"electrons_per_atom": 1.7, "centre_eV": -9.68, "lower_mark_eV": -13.1, "upper_mark_eV": -2.6}, "Bi 6p": {"electrons_per_atom": 1.3, "centre_eV": -5.74, "lower_mark_eV": -8.3, "upper_mark_eV": -0.7}, "Te 5s": {"electrons_per_atom": 1.2, "centre_eV": -9.76, "lower_mark_eV": -13.4, "upper_mark_eV": -0.3}, "Te 5p": {"electrons_per_atom": 1.5, "centre_eV": -7.29, "lower_mark_eV": -8.6, "upper_mark_eV": -4.6}, "O 2p": {"electrons_per_atom": 5.0, "centre_eV": -4.5, "lower_mark_eV": -7.1, "upper_mark_eV": -3.2}}, "states_at_the_fermi_level_per_eV_per_atom": 0.17, "mean_states_per_eV_per_atom_in_ranges_from_the_fermi_level": {"−1.5 to 0 eV": 0.067, "−0.3 to 0 eV": 0.17, "0 to 0.3 eV": 0.16, "0 to 1.5 eV": 0.077}, "shares_at_the_fermi_level_percent": {"O 2p": 44, "Te 5s": 23, "Bi 6p": 18, "Te 5p": 3, "Bi 6s": 2, "Ba 5d": 1, "the rest": 10}, "states_at_the_fermi_level_per_eV_per_atom_of_its_element": {"Ba 5d": 0.01, "Bi 6s": 0.032, "Bi 6p": 0.3, "Te 5s": 0.39, "Te 5p": 0.046, "O 2p": 0.13}}, "ground_state": {"method": "r²SCAN", "program": "our DFT code", "energy_above_hull_meV_per_atom": 109, "magnetic_order": "none"}, "notes_on_the_results": {"notes": ["Within 1.5 eV of the Fermi level the density of states, per eV and atom and averaged over about 0.1 eV, is highest (0.18) at −0.10 eV. It stays above half of that from −0.47 to +0.53 eV. Unaveraged, it is under 0.002, as in a gap or a very light band, from about −1.99 to −1.09 eV."]}, "run_times": {"this_property": ["Our DFT code, r²SCAN single point with density of states, 2 runs (10 atoms, 7×7×7 k-mesh, 13×13×13 k-mesh for the density of states): 10 to 19 s each on 4 vCPUs.", "Of these, the runs added for the analysis of the shells (methods run: r²SCAN) used 76 vCPU-seconds.", "Of these, the runs added for the analysis of the Fermi level (methods run: r²SCAN) used 40 vCPU-seconds.", "A calculation may also rest on runs that weren't added for it."]}}